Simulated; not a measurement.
{"formula": "MgRuSi", "space_group": "Pnma", "property": "plasma frequency and Fermi velocity", "method": {"name": "r²SCAN", "program": "The DFT code and BoltzTraP2 26.3.1", "known_error": "In our tests on 28 metals, its plasma frequencies missed the measured ones by 13% in the median and were mostly too high, most of all in the magnets Fe and FeSn, at 1.7 and 2.6 times the measured."}, "notes": ["BoltzTraP2 interpolated the bands from 1260 irreducible k-points. The sums over the Fermi surface are at 300 K, without spin–orbit coupling. The plasma frequency is Drude's, unscreened. All electrons are taken to have one mean free path λ, which isn't calculated. Correlations that make electrons heavier are left out."], "values": {"plasma_frequency_eV": 3.08, "rms_fermi_velocity_1e5_m_per_s": 3.85, "resistivity_times_mean_free_path_1e-16_ohm_m2": 21.7, "lowest_plasma_frequency_eV": 2.95, "highest_plasma_frequency_eV": 3.22, "resistivity_times_mean_free_path_along_best_axis_1e-16_ohm_m2": 20.8, "resistivity_times_mean_free_path_along_worst_axis_1e-16_ohm_m2": 22.7}, "structure": {"cell": {"a": 6.685, "b": 3.978, "c": 6.909}, "sites": [["Mg", "4c", 0.0092, 0.25, 0.1681], ["Ru", "4c", 0.1551, 0.25, 0.5557], ["Si", "4c", 0.3003, 0.25, 0.8745]], "relaxed_in": "r²SCAN", "starting_structure": "a calculated one from the Open Quantum Materials Database"}, "ground_state": {"method": "r²SCAN", "program": "dft", "energy_above_hull_meV_per_atom": 0, "magnetic_order": "none"}, "notes_on_the_results": {"notes": ["The plasma frequency is 3.22 eV along c, 3.06 along b and 2.95 along a, with a root mean square of 3.08. On their own k-mesh, these sums have 0.38 states per eV and atom at the Fermi level.", "The resistivity times λ is 20.8 × 10⁻¹⁶ Ω m² along a, 21.6 along c and 22.7 along b, with a harmonic mean of 21.7."]}, "run_times": {"this_property": ["r²SCAN single point with band energies, 7 runs (12 atoms, 224 k-points): from 8 s (bands at 192 k-points) to 27 s (bands at 1,260 k-points) on 16 vCPUs (AMD EPYC), summing to 96 s.", "BoltzTraP2, band interpolation and Boltzmann transport, 4 runs (12 atoms): from 4 s (6 bands, 81 irreducible k-points) to 10 s (8 bands, 1,260 irreducible k-points) on 4 vCPUs, summing to 25 s.", "Together these used 27 vCPU-minutes."]}}